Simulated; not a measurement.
{"formula": "CH8GaN", "space_group": "C2/c", "property": "electric field gradients and quadrupole couplings", "method": {"name": "r²SCAN+rVV10", "program": "dft", "known_error": "In our tests on 74 crystals, 83 quadrupole couplings of various elements lay typically 10% from the measured ones, and within 25% four times in five, though small ones can be far off."}, "notes": ["The gradients are for atoms at rest. Vzz is the tensor's principal value of largest size. A coupling is the size of eQVzz/h, for the isotope's tabulated quadrupole moment Q (Stone, IAEA, INDC(NDS)-0833, 2021). A site's number counts its element's sites in the structure's order.", "Our tests had no ²H, and no ¹⁴N in a molecule. Where water or a CH₃, NH₃ or NH₄ group turns, a measured coupling is an average, and can be far smaller.", "The remaining notes are on the crystal's structure and ground state.", "In a crystal of molecules, the gap in r²SCAN+rVV10 was typically 35 to 45% narrower than by G₀W₀ in our tests."], "values": {"sites": {"N": {"Vzz_1e21_V_per_m2": -5.06, "asymmetry": 0.46, "isotope": "14N", "quadrupole_coupling_size_MHz": 2.5, "highest_NQR_line_MHz": 2.17}, "H1": {"Vzz_1e21_V_per_m2": 3.24, "asymmetry": 0.08, "isotope": "2H", "quadrupole_coupling_size_MHz": 0.224, "highest_NQR_line_MHz": 0.172}, "H2": {"Vzz_1e21_V_per_m2": 1.06, "asymmetry": 0.08, "isotope": "2H", "quadrupole_coupling_size_MHz": 0.073, "highest_NQR_line_MHz": 0.056}, "H3": {"Vzz_1e21_V_per_m2": 2.73, "asymmetry": 0.07, "isotope": "2H", "quadrupole_coupling_size_MHz": 0.188, "highest_NQR_line_MHz": 0.144}, "H4": {"Vzz_1e21_V_per_m2": 1.1, "asymmetry": 0.03, "isotope": "2H", "quadrupole_coupling_size_MHz": 0.076, "highest_NQR_line_MHz": 0.058}, "H5": {"Vzz_1e21_V_per_m2": 2.69, "asymmetry": 0.07, "isotope": "2H", "quadrupole_coupling_size_MHz": 0.186, "highest_NQR_line_MHz": 0.143}, "H6": {"Vzz_1e21_V_per_m2": 3.22, "asymmetry": 0.07, "isotope": "2H", "quadrupole_coupling_size_MHz": 0.222, "highest_NQR_line_MHz": 0.171}, "H7": {"Vzz_1e21_V_per_m2": 2.74, "asymmetry": 0.07, "isotope": "2H", "quadrupole_coupling_size_MHz": 0.189, "highest_NQR_line_MHz": 0.146}, "H8": {"Vzz_1e21_V_per_m2": 1.09, "asymmetry": 0.02, "isotope": "2H", "quadrupole_coupling_size_MHz": 0.075, "highest_NQR_line_MHz": 0.057}, "Ga": {"Vzz_1e21_V_per_m2": 15.3, "asymmetry": 0.12, "Vzz_axis": "towards a neighbouring N", "isotope": "69Ga", "quadrupole_coupling_size_MHz": 63.1, "highest_NQR_line_MHz": 31.6}, "C": {"Vzz_1e21_V_per_m2": 3.3, "asymmetry": 0.01}}}, "structure": {"cell": {"a": 18.355, "b": 4.831, "c": 12.082, "beta": 129.73}, "sites": [["N", "8f", 0.1115, 0.1419, 0.1913], ["H", "8f", 0.0471, 0.0478, 0.1376], ["H", "8f", 0.052, 0.1779, 0.9072], ["H", "8f", 0.0777, 0.4832, 0.2588], ["H", "8f", 0.0881, 0.3538, 0.5489], ["H", "8f", 0.126, 0.1962, 0.3793], ["H", "8f", 0.1603, -0.0147, 0.2369], ["H", "8f", 0.2002, 0.4093, 0.3677], ["H", "8f", 0.2274, 0.3096, 0.1253], ["Ga", "8f", 0.1198, 0.3442, 0.0517], ["C", "8f", 0.13, 0.3174, 0.3071]], "relaxed_in": "r²SCAN+rVV10", "starting_structure": "a measured one from the Crystallography Open Database"}, "ground_state": {"method": "r²SCAN+rVV10", "program": "dft", "energy_above_hull_meV_per_atom": 110, "magnetic_order": "none"}, "notes_on_the_results": {"notes": ["Among the atoms of Ga, Vzz lies along 2 different directions.", "By Löwdin's projections, Ga's p orbital along the axis of Vzz holds 0.37 electrons, and the two across it 0.73 each on average. These counts move charge from anions to cations, so they compare only between sites with like neighbours, and to about 0.03 electron. In our tests such counts followed large changes of a gradient, but not always those of about 10%.", "The remaining notes are on the crystal's structure and ground state.", "Its volume ends 7% smaller than in the measured structure from which it began. The calculation leaves out thermal and zero-point expansion."]}, "run_times": {"this_property": ["r²SCAN+rVV10 single point with electric field gradients (44 atoms, 96 k-points): 14 s on 16 vCPUs (AMD EPYC).", "r²SCAN+rVV10 single point (44 atoms, 96 k-points): 20 s on 16 vCPUs (AMD EPYC).", "Together these used 9.1 vCPU-minutes."]}}